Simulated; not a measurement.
{"material": "amorphous Zr₀.₆Ga₀.₄O₁.₈ on Si", "family": "amorphous insulators on silicon, germanium and other cubic channels", "design": {"channel": "Si", "host": "Zr", "guest": "Ga", "share": 0.4, "nitrogen": 0}, "what": "one periodic stack of amorphous Zr₀.₆Ga₀.₄O₁.₈ and Si(001), with two interfaces", "formula": "Ga16Zr24O88Si88", "method": "A stack is periodic, with two abrupt interfaces on Si(001), and has no native oxide, interlayer, hydrogen or fixed charge. The insulator has just enough extra anions to take the electrons of the faces' cut bonds. The insulator was melted and quenched between the faces by the learned potential PET-MAD, with every mass set to 25 u, under restraints that keep the channel whole, its back bonds free of anions, the anions apart and the film unpolarised. Then r²SCAN relaxed it for up to about eight steps at one k-point, with the channel's inner planes held, and lined up the two sides by the potentials at their atoms. The insulator's edges are medians over 6 cells of the glass alone, which PET-MAD quenched and r²SCAN relaxed. They are from PBE0 with 1/ε∞ of exact exchange, in one snapshot of PET-MAD's zero-point and 300 K vibrations. The channel's edges are HSE06's at r²SCAN's lattice, with the valence edge raised as spin–orbit coupling raises r²SCAN's. The code is our DFT code, but for the channel's lattice and spin–orbit shift and the glass's ε∞, which are VASP's.", "check_against_measurements": {"summary": "This method failed its check, against internal photoemission from one group on 12 channels and photoemission from seven groups on silicon. Between channels, a change in the insulator's conduction edge over the channel's valence edge was 0.68 eV off (root mean square), where 0.5 was allowed and predicting no change gives 0.70. A change of insulator was 0.69 eV off for electrons, against 0.64, and 0.87 for holes, against 0.92. Without silica, both were about twice as far off as predicting no change. Against internal photoemission, the conduction edges of insulators other than silica lay 0.5 eV too low on silicon, on average, and 0.5 eV too high on germanium. Barriers for holes were 0.7 eV too high on average, and Al₂O₃'s and HfO₂'s on silicon 0.9 to 2.3 eV too high. Nine of the alloy channels weren't compared, SiGe among them. The channel's gap, which the barrier for electrons subtracts, is unchecked, as are the density, the permittivity and the bonds.", "properties": {}}, "caveats": ["The potential feels no long-range field, and it sets where the ions near the interface end up, and so the interface's dipole. Melting eight pairs again in r²SCAN moved their mean barriers by up to 0.7 eV, and the standard errors leave that out.", "A stack has a gap if r²SCAN gives it over 0.3 eV at its one k-point. The others are averaged in, and the mean is unsound if they are the majority.", "By our own rule, a cell is partly crystallised if its cations' strongest Bragg peak is over half a perfect crystal's. Glassy ones have 0.15 to 0.4 of it, and some lie between.", "The hybrid's gaps of these glasses can miss those of real films by about 2 eV either way. Silica's is 9.9 eV against a measured 8.9 (Afanas'ev and Stesmans, 2000)."], "why_null": "On silicon, melts by this potential put the conduction edges of Al₂O₃, AlN and ZrO₂ 0.9 to 1.7 eV below those from internal photoemission, so such melts' barriers are left null where the cations are mostly Al or mostly Zr.", "against_photoemission": "This very pair wasn't compared. In the check's ZrO₂ on Si, the insulator's conduction edge over the channel's valence edge is 0.57 eV below the median of 3 series of measurements (whose values span 1.0 eV), and the barrier for holes is 0.30 eV above the median of 3 series of measurements (whose values span 0.6 eV). This design may miss by another amount.", "this_stack": {"electron_barrier_ev": null, "hole_barrier_ev": null, "r2scan_gap_at_one_k_point_ev": 1.014}, "mean_of_all_stacks": {"electron_barrier_ev": null, "hole_barrier_ev": null, "percent_with_a_gap": 100.0}, "partly_crystallised": false, "strongest_bragg_peak_of_the_cations": 0.338, "mean_atom_of_the_channel_faces": {"bonds_to_insulator_anions": 2.0, "bonds_to_insulator_cations": 0.0, "bonds_along_the_face": 0.0, "share_with_under_four_bonds": 0.0}, "largest_force_left_ev_angstrom": 0.106, "quench_ps": 14.4, "structure_from_learned_potential": {"lattice_angstrom": [[10.88, 0.0, 0.0], [0.0, 10.88, 0.0], [0.0, 0.0, 30.893]], "sites_fractional": [["Si", 0.9836, 0.9841, 0.4364], ["Si", 0.268, 0.2751, 0.4409], ["Si", 0.027, 0.5111, 0.4362], ["Si", 0.2279, 0.7247, 0.4405], ["Si", 0.5306, 0.0146, 0.4411], ["Si", 0.7476, 0.2124, 0.4428], ["Si", 0.4778, 0.4817, 0.4367], ["Si", 0.7793, 0.776, 0.4433], ["Si", 0.132, 0.3734, 0.3924], ["Si", 0.3784, 0.1234, 0.4005], ["Si", 0.1276, 0.8714, 0.3964], ["Si", 0.3709, 0.6237, 0.3943], ["Si", 0.6344, 0.3686, 0.4013], ["Si", 0.8734, 0.1172, 0.3915], ["Si", 0.632, 0.873, 0.3967], ["Si", 0.8762, 0.6243, 0.3987], ["Si", 1.0, 0.2486, 0.3515], ["Si", 0.2521, 0.0016, 0.3541], ["Si", 0.9991, 0.7491, 0.3526], ["Si", 0.2514, 0.5011, 0.3494], ["Si", 0.502, 0.2508, 0.3547], ["Si", 0.7474, 0.9957, 0.3497], ["Si", 0.5017, 0.75, 0.3532], ["Si", 0.7493, 0.4992, 0.3547], ["Si", 0.125, 0.125, 0.3081], ["Si", 0.375, 0.375, 0.3081], ["Si", 0.125, 0.625, 0.3081], ["Si", 0.375, 0.875, 0.3081], ["Si", 0.625, 0.125, 0.3081], ["Si", 0.875, 0.375, 0.3081], ["Si", 0.625, 0.625, 0.3081], ["Si", 0.875, 0.875, 0.3081], ["Si", 0.0, 0.0, 0.2641], ["Si", 0.25, 0.25, 0.2641], ["Si", 0.0, 0.5, 0.2641], ["Si", 0.25, 0.75, 0.2641], ["Si", 0.5, 0.0, 0.2641], ["Si", 0.75, 0.25, 0.2641], ["Si", 0.5, 0.5, 0.2641], ["Si", 0.75, 0.75, 0.2641], ["Si", 0.125, 0.375, 0.2201], ["Si", 0.375, 0.125, 0.2201], ["Si", 0.125, 0.875, 0.2201], ["Si", 0.375, 0.625, 0.2201], ["Si", 0.625, 0.375, 0.2201], ["Si", 0.875, 0.125, 0.2201], ["Si", 0.625, 0.875, 0.2201], ["Si", 0.875, 0.625, 0.2201], ["Si", 0.0, 0.25, 0.1761], ["Si", 0.25, 0.0, 0.1761], ["Si", 0.0, 0.75, 0.1761], ["Si", 0.25, 0.5, 0.1761], ["Si", 0.5, 0.25, 0.1761], ["Si", 0.75, 0.0, 0.1761], ["Si", 0.5, 0.75, 0.1761], ["Si", 0.75, 0.5, 0.1761], ["Si", 0.125, 0.125, 0.1321], ["Si", 0.375, 0.375, 0.1321], ["Si", 0.125, 0.625, 0.1321], ["Si", 0.375, 0.875, 0.1321], ["Si", 0.625, 0.125, 0.1321], ["Si", 0.875, 0.375, 0.1321], ["Si", 0.625, 0.625, 0.1321], ["Si", 0.875, 0.875, 0.1321], ["Si", 0.0017, 0.999, 0.0883], ["Si", 0.2518, 0.25, 0.0871], ["Si", 0.9989, 0.5006, 0.085], ["Si", 0.249, 0.7517, 0.0861], ["Si", 0.5002, 0.0009, 0.0858], ["Si", 0.7496, 0.2518, 0.0869], ["Si", 0.4968, 0.506, 0.0882], ["Si", 0.7522, 0.7453, 0.0865], ["Si", 0.1317, 0.3781, 0.0419], ["Si", 0.3766, 0.1282, 0.0404], ["Si", 0.1214, 0.8746, 0.0416], ["Si", 0.3777, 0.6315, 0.0412], ["Si", 0.625, 0.3847, 0.0451], ["Si", 0.8806, 0.1267, 0.0445], ["Si", 0.6285, 0.8732, 0.0428], ["Si", 0.8723, 0.6208, 0.0377], ["Si", 0.0244, 0.2316, 0.0002], ["Si", 0.2256, 0.0217, 0.9983], ["Si", 0.9788, 0.7683, 0.9946], ["Si", 0.2757, 0.486, 0.9968], ["Si", 0.4852, 0.2838, 0.0004], ["Si", 0.7792, 0.9782, 0.0025], ["Si", 0.5219, 0.737, 0.9954], ["Si", 0.7187, 0.5174, 0.9926], ["Ga", 0.1337, 0.6317, 0.9166], ["Ga", 0.8606, 0.788, 0.8001], ["O", 0.9429, 0.346, 0.5553], ["O", 0.6735, 0.4195, 0.8258], ["O", 0.7353, 0.5102, 0.7116], ["O", 0.9477, 0.8739, 0.8436], ["O", 0.9772, 0.7955, 0.6434], ["O", 0.2571, 0.5503, 0.755], ["O", 0.473, 0.7939, 0.9499], ["O", 0.0835, 0.1628, 0.5657], ["Zr", 0.6246, 0.1213, 0.9156], ["Zr", 0.3687, 0.8824, 0.9067], ["O", 0.4707, 0.5207, 0.5669], ["Zr", 0.0008, 0.1984, 0.798], ["O", 0.339, 0.3091, 0.7201], ["O", 0.196, 0.7211, 0.5859], ["Zr", 0.1457, 0.8689, 0.838], ["O", 0.023, 0.7163, 0.9483], ["O", 0.0961, 0.0231, 0.7987], ["O", 0.2021, 0.2658, 0.8919], ["O", 0.9803, 0.429, 0.4774], ["Ga", 0.8896, 0.8234, 0.6953], ["O", 0.2214, 0.7608, 0.8879], ["O", 0.9539, 0.7932, 0.7485], ["O", 0.7366, 0.7601, 0.6823], ["O", 0.5139, 0.2802, 0.6496], ["O", 0.1659, 0.8611, 0.7119], ["Zr", 0.5988, 0.6229, 0.5322], ["O", 0.3017, 0.7787, 0.6549], ["O", 0.1353, 0.9774, 0.6229], ["O", 0.379, 0.3751, 0.4589], ["Zr", 0.886, 0.1736, 0.6948], ["O", 0.4753, 0.2986, 0.8788], ["O", 0.0398, 0.1469, 0.7319], ["O", 0.9567, 0.6308, 0.5379], ["O", 0.0586, 0.5074, 0.881], ["O", 0.971, 0.291, 0.9551], ["Ga", 0.8715, 0.022, 0.8561], ["O", 0.7209, 0.4948, 0.5258], ["O", 0.8344, 0.1078, 0.8025], ["O", 0.8371, 0.2323, 0.4836], ["Zr", 0.3802, 0.6661, 0.6068], ["O", 0.4596, 0.7579, 0.5544], ["O", 0.3284, 0.2454, 0.8028], ["O", 0.2626, 0.9943, 0.8617], ["O", 0.2642, 0.7989, 0.7897], ["Zr", 0.3548, 0.4087, 0.5327], ["O", 0.0342, 0.0675, 0.4754], ["O", 0.3087, 0.9963, 0.5471], ["Ga", 0.848, 0.763, 0.5424], ["O", 0.7334, 0.4522, 0.9455], ["O", 0.5516, 0.6345, 0.7783], ["O", 0.0755, 0.684, 0.8142], ["Zr", 0.2532, 0.1058, 0.5901], ["O", 0.5604, 0.1023, 0.8056], ["O", 0.2965, 0.0502, 0.7355], ["O", 0.2005, 0.263, 0.488], ["O", 0.9923, 0.1377, 0.8671], ["Zr", 0.3393, 0.3524, 0.6534], ["Ga", 0.1321, 0.0062, 0.7415], ["Ga", 0.8918, 0.447, 0.7226], ["O", 0.9193, 0.3456, 0.8388], ["O", 0.5186, 0.0383, 0.7102], ["Ga", 0.4351, 0.762, 0.7901], ["O", 0.8257, 0.6222, 0.8151], ["O", 0.5022, 0.5558, 0.4814], ["O", 0.8879, 0.9887, 0.6809], ["Zr", 0.3427, 0.1815, 0.8667], ["O", 0.0465, 0.4994, 0.6145], ["O", 0.5629, 0.2532, 0.9565], ["Zr", 0.9513, 0.9884, 0.614], ["O", 0.1884, 0.2548, 0.6395], ["O", 0.127, 0.6158, 0.4506], ["O", 0.3487, 0.274, 0.5759], ["O", 0.6719, 0.9694, 0.622], ["O", 0.8476, 0.2994, 0.7544], ["O", 0.489, 0.9365, 0.4818], ["O", 0.4598, 0.7951, 0.7297], ["Zr", 0.3612, 0.9186, 0.6938], ["Ga", 0.2572, 0.3842, 0.7665], ["O", 0.9352, 0.3526, 0.6758], ["O", 0.2082, 0.4965, 0.5375], ["Zr", 0.5878, 0.6582, 0.7094], ["Ga", 0.6169, 0.9432, 0.8254], ["Zr", 0.4373, 0.1611, 0.7579], ["O", 0.4634, 0.0489, 0.8984], ["O", 0.8783, 0.8775, 0.984], ["Ga", 0.3777, 0.8693, 0.5184], ["O", 0.9998, 0.5462, 0.7492], ["O", 0.4796, 0.8488, 0.8384], ["Ga", 0.8822, 0.477, 0.525], ["O", 0.3808, 0.3828, 0.9839], ["O", 0.2768, 0.7758, 0.4854], ["Zr", 0.1393, 0.6895, 0.7532], ["O", 0.6321, 0.1204, 0.4544], ["O", 0.9115, 0.1653, 0.6285], ["O", 0.5296, 0.7216, 0.6457], ["O", 0.6202, 0.6287, 0.9831], ["Zr", 0.6194, 0.3652, 0.7], ["O", 0.8872, 0.8775, 0.4535], ["O", 0.1241, 0.1268, 0.984], ["O", 0.577, 0.2922, 0.7559], ["Zr", 0.7053, 0.2483, 0.8082], ["Zr", 0.5699, 0.0936, 0.6522], ["Zr", 0.0182, 0.2284, 0.5071], ["Ga", 0.0997, 0.5912, 0.5698], ["Zr", 0.9878, 0.5127, 0.8185], ["O", 0.5868, 0.5816, 0.8762], ["Zr", 0.0291, 0.3095, 0.8957], ["O", 0.9041, 0.9093, 0.5601], ["O", 0.7137, 0.2407, 0.8763], ["O", 0.5032, 0.5047, 0.6903], ["Zr", 0.618, 0.4122, 0.8949], ["O", 0.3058, 0.5123, 0.631], ["O", 0.7092, 0.8498, 0.7893], ["Ga", 0.6704, 0.8023, 0.6268], ["O", 0.2278, 0.5396, 0.9515], ["O", 0.3909, 0.036, 0.6388], ["O", 0.2756, 0.96, 0.954], ["O", 0.7134, 0.9888, 0.8725], ["Ga", 0.1444, 0.8074, 0.6354], ["O", 0.7221, 0.0429, 0.9601], ["O", 0.7174, 0.7175, 0.5785], ["O", 0.7378, 0.7381, 0.4932], ["Ga", 0.6562, 0.5897, 0.823], ["O", 0.7048, 0.1987, 0.684], ["O", 0.1068, 0.3598, 0.7924], ["Zr", 0.0242, 0.3225, 0.615]]}, "structure_after_r2scan": {"lattice_angstrom": [[10.88, 0.0, 0.0], [0.0, 10.88, 0.0], [0.0, 0.0, 30.893]], "sites_fractional": [["Si", 0.9785, 0.9869, 0.4385], ["Si", 0.2643, 0.276, 0.4409], ["Si", 0.0276, 0.5171, 0.4371], ["Si", 0.2259, 0.7291, 0.4409], ["Si", 0.5295, 0.02, 0.4431], ["Si", 0.7425, 0.2187, 0.442], ["Si", 0.4731, 0.4816, 0.4375], ["Si", 0.7765, 0.78, 0.4434], ["Si", 0.1292, 0.3761, 0.3932], ["Si", 0.3756, 0.1237, 0.4015], ["Si", 0.1244, 0.8756, 0.3979], ["Si", 0.3694, 0.626, 0.3954], ["Si", 0.6315, 0.3729, 0.4016], ["Si", 0.8704, 0.119, 0.3927], ["Si", 0.6284, 0.8767, 0.398], ["Si", 0.8744, 0.6272, 0.3996], ["Si", 0.999, 0.2484, 0.3518], ["Si", 0.2513, 0.0012, 0.3542], ["Si", 0.9993, 0.751, 0.353], ["Si", 0.2516, 0.5015, 0.3497], ["Si", 0.5004, 0.251, 0.3549], ["Si", 0.7471, 0.9959, 0.3501], ["Si", 0.5015, 0.7508, 0.3534], ["Si", 0.7495, 0.5005, 0.3545], ["Si", 0.125, 0.125, 0.3081], ["Si", 0.375, 0.375, 0.3081], ["Si", 0.125, 0.625, 0.3081], ["Si", 0.375, 0.875, 0.3081], ["Si", 0.625, 0.125, 0.3081], ["Si", 0.875, 0.375, 0.3081], ["Si", 0.625, 0.625, 0.3081], ["Si", 0.875, 0.875, 0.3081], ["Si", 0.0, 0.0, 0.2641], ["Si", 0.25, 0.25, 0.2641], ["Si", 0.0, 0.5, 0.2641], ["Si", 0.25, 0.75, 0.2641], ["Si", 0.5, 0.0, 0.2641], ["Si", 0.75, 0.25, 0.2641], ["Si", 0.5, 0.5, 0.2641], ["Si", 0.75, 0.75, 0.2641], ["Si", 0.125, 0.375, 0.2201], ["Si", 0.375, 0.125, 0.2201], ["Si", 0.125, 0.875, 0.2201], ["Si", 0.375, 0.625, 0.2201], ["Si", 0.625, 0.375, 0.2201], ["Si", 0.875, 0.125, 0.2201], ["Si", 0.625, 0.875, 0.2201], ["Si", 0.875, 0.625, 0.2201], ["Si", 0.0, 0.25, 0.1761], ["Si", 0.25, 0.0, 0.1761], ["Si", 0.0, 0.75, 0.1761], ["Si", 0.25, 0.5, 0.1761], ["Si", 0.5, 0.25, 0.1761], ["Si", 0.75, 0.0, 0.1761], ["Si", 0.5, 0.75, 0.1761], ["Si", 0.75, 0.5, 0.1761], ["Si", 0.125, 0.125, 0.1321], ["Si", 0.375, 0.375, 0.1321], ["Si", 0.125, 0.625, 0.1321], ["Si", 0.375, 0.875, 0.1321], ["Si", 0.625, 0.125, 0.1321], ["Si", 0.875, 0.375, 0.1321], ["Si", 0.625, 0.625, 0.1321], ["Si", 0.875, 0.875, 0.1321], ["Si", 0.0011, 0.9986, 0.089], ["Si", 0.2526, 0.2491, 0.0877], ["Si", 0.9986, 0.5003, 0.0859], ["Si", 0.249, 0.7508, 0.087], ["Si", 0.5, 0.0004, 0.0867], ["Si", 0.7498, 0.2511, 0.0878], ["Si", 0.4973, 0.5048, 0.0886], ["Si", 0.7518, 0.7443, 0.0871], ["Si", 0.13, 0.3766, 0.0435], ["Si", 0.3767, 0.1258, 0.041], ["Si", 0.12, 0.8718, 0.0431], ["Si", 0.3749, 0.6294, 0.0422], ["Si", 0.6251, 0.3817, 0.0458], ["Si", 0.8779, 0.1252, 0.0455], ["Si", 0.626, 0.8717, 0.0444], ["Si", 0.8709, 0.6183, 0.0386], ["Si", 0.0235, 0.229, 0.0031], ["Si", 0.223, 0.0193, 0.0014], ["Si", 0.9766, 0.767, 0.9974], ["Si", 0.2728, 0.4828, 0.9988], ["Si", 0.4839, 0.2826, 0.002], ["Si", 0.7769, 0.9753, 0.0049], ["Si", 0.5197, 0.735, 0.9982], ["Si", 0.716, 0.5159, 0.9946], ["Ga", 0.1281, 0.627, 0.9191], ["Ga", 0.8551, 0.7849, 0.8026], ["O", 0.9277, 0.3487, 0.5561], ["O", 0.666, 0.4194, 0.8286], ["O", 0.7268, 0.5108, 0.7146], ["O", 0.941, 0.8708, 0.8465], ["O", 0.9678, 0.7986, 0.6469], ["O", 0.2466, 0.5463, 0.757], ["O", 0.469, 0.793, 0.9526], ["O", 0.085, 0.1866, 0.5655], ["Zr", 0.6193, 0.1154, 0.9181], ["Zr", 0.363, 0.8799, 0.9099], ["O", 0.4628, 0.5256, 0.5697], ["Zr", 0.9954, 0.1963, 0.8002], ["O", 0.3343, 0.3066, 0.7206], ["O", 0.1834, 0.7223, 0.5866], ["Zr", 0.1386, 0.8647, 0.8415], ["O", 0.0209, 0.7143, 0.9512], ["O", 0.0886, 0.0207, 0.8015], ["O", 0.1921, 0.2632, 0.8921], ["O", 0.9817, 0.4366, 0.4795], ["Ga", 0.8787, 0.8235, 0.6986], ["O", 0.2151, 0.757, 0.8907], ["O", 0.9471, 0.7913, 0.751], ["O", 0.7274, 0.7582, 0.684], ["O", 0.5087, 0.2832, 0.6511], ["O", 0.1624, 0.8588, 0.7151], ["Zr", 0.5885, 0.6256, 0.533], ["O", 0.2914, 0.7953, 0.6521], ["O", 0.1126, 0.9849, 0.6213], ["O", 0.3769, 0.3727, 0.459], ["Zr", 0.8791, 0.1757, 0.6967], ["O", 0.4602, 0.3014, 0.8804], ["O", 0.0321, 0.1434, 0.7346], ["O", 0.9437, 0.6312, 0.5394], ["O", 0.0496, 0.5056, 0.883], ["O", 0.9684, 0.2895, 0.9582], ["Ga", 0.865, 0.0195, 0.8578], ["O", 0.71, 0.4974, 0.5276], ["O", 0.8271, 0.1081, 0.8053], ["O", 0.8307, 0.2483, 0.4829], ["Zr", 0.3678, 0.6714, 0.6068], ["O", 0.451, 0.7629, 0.5555], ["O", 0.3206, 0.2418, 0.8037], ["O", 0.2542, 0.9904, 0.8646], ["O", 0.2569, 0.7928, 0.7937], ["Zr", 0.3525, 0.4123, 0.5321], ["O", 0.0254, 0.0723, 0.4784], ["O", 0.3013, 0.9993, 0.55], ["Ga", 0.8355, 0.7642, 0.5418], ["O", 0.7284, 0.4517, 0.9468], ["O", 0.5442, 0.6377, 0.7807], ["O", 0.0665, 0.6815, 0.8162], ["Zr", 0.2421, 0.1132, 0.5909], ["O", 0.5531, 0.1024, 0.8072], ["O", 0.291, 0.0465, 0.7388], ["O", 0.1983, 0.267, 0.4887], ["O", 0.9832, 0.1356, 0.87], ["Zr", 0.3327, 0.3553, 0.6519], ["Ga", 0.1257, 0.0034, 0.7443], ["Ga", 0.8843, 0.447, 0.7237], ["O", 0.9104, 0.3432, 0.8406], ["O", 0.5126, 0.0405, 0.7106], ["Ga", 0.4262, 0.7635, 0.7918], ["O", 0.8161, 0.6221, 0.8191], ["O", 0.4884, 0.5487, 0.4849], ["O", 0.8743, 0.9897, 0.6862], ["Zr", 0.3343, 0.1796, 0.868], ["O", 0.0429, 0.5, 0.6145], ["O", 0.5582, 0.2532, 0.9567], ["Zr", 0.9242, 0.9831, 0.6177], ["O", 0.1794, 0.2594, 0.6418], ["O", 0.1251, 0.6216, 0.4538], ["O", 0.343, 0.284, 0.5795], ["O", 0.6752, 0.9693, 0.6258], ["O", 0.8429, 0.2987, 0.7563], ["O", 0.4927, 0.9498, 0.4868], ["O", 0.4489, 0.7967, 0.7316], ["Zr", 0.3548, 0.9212, 0.6946], ["Ga", 0.2483, 0.3793, 0.7665], ["O", 0.9277, 0.3542, 0.6767], ["O", 0.2089, 0.5033, 0.5395], ["Zr", 0.5787, 0.66, 0.7116], ["Ga", 0.6111, 0.9441, 0.8264], ["Zr", 0.4314, 0.162, 0.7585], ["O", 0.4559, 0.0481, 0.9012], ["O", 0.8765, 0.876, 0.9861], ["Ga", 0.3743, 0.878, 0.5189], ["O", 0.9897, 0.5451, 0.7521], ["O", 0.4747, 0.8495, 0.8399], ["Ga", 0.8705, 0.4771, 0.5239], ["O", 0.3792, 0.3813, 0.986], ["O", 0.2757, 0.7851, 0.4853], ["Zr", 0.132, 0.6868, 0.7552], ["O", 0.6293, 0.1271, 0.4568], ["O", 0.9075, 0.1637, 0.6308], ["O", 0.5167, 0.7257, 0.648], ["O", 0.6179, 0.6276, 0.9855], ["Zr", 0.6117, 0.3672, 0.7014], ["O", 0.8831, 0.8802, 0.4575], ["O", 0.1225, 0.1245, 0.9866], ["O", 0.5721, 0.293, 0.7577], ["Zr", 0.6993, 0.2501, 0.8099], ["Zr", 0.5635, 0.0973, 0.6525], ["Zr", 0.0128, 0.2382, 0.5058], ["Ga", 0.0896, 0.5923, 0.5688], ["Zr", 0.9776, 0.5108, 0.8209], ["O", 0.5734, 0.5779, 0.8786], ["Zr", 0.0204, 0.308, 0.8984], ["O", 0.8894, 0.908, 0.5623], ["O", 0.7009, 0.2387, 0.8779], ["O", 0.4959, 0.5074, 0.6938], ["Zr", 0.607, 0.4086, 0.8978], ["O", 0.3002, 0.5215, 0.6363], ["O", 0.707, 0.853, 0.7906], ["Ga", 0.6594, 0.8012, 0.6283], ["O", 0.2227, 0.5321, 0.953], ["O", 0.3821, 0.045, 0.6409], ["O", 0.2707, 0.956, 0.9568], ["O", 0.7067, 0.9864, 0.8741], ["Ga", 0.1326, 0.8175, 0.6336], ["O", 0.7168, 0.0397, 0.9626], ["O", 0.7069, 0.7183, 0.5799], ["O", 0.7281, 0.7386, 0.4931], ["Ga", 0.6458, 0.5887, 0.8259], ["O", 0.6977, 0.1995, 0.6858], ["O", 0.0994, 0.3568, 0.7942], ["Zr", 0.0154, 0.3242, 0.6143]]}, "definitions": "The barrier for holes is the channel's valence edge less the insulator's, and that for electrons is the insulator's conduction edge less the channel's. By our own rule, the glass's valence edge passes over one filled level for every 20 anions, which in oxides usually puts it 0.2 to 0.7 eV under the highest, and with nitrogen can put it further. Its conduction edge passes over up to as many empty levels that are spread over fewer than ten atoms.", "run_times": ["r²SCAN and HSE06 on the channel's crystal in our DFT code (8 atoms): 26 s on 16 vCPUs (Intel Xeon).", "melt, quench and vibrations of the glass with PET-MAD, 6 runs (112 atoms): 2,018 to 3,136 s each on 4 vCPUs (AMD EPYC).", "r²SCAN relaxation of the glass in our DFT code, 6 runs (112 atoms): 100 to 1,210 s each on 16 vCPUs (AMD EPYC, Intel Xeon).", "levels of the glass in our DFT code, once with HSE06 and twice with dielectric-dependent PBE0, 6 runs (112 atoms): 332 to 694 s each on 16 vCPUs (AMD EPYC, Intel Xeon).", "melt and quench of the insulator on the channel with PET-MAD, 10 runs (216 atoms): 695 to 1,770 s each on 16 vCPUs (AMD EPYC, Intel Xeon).", "r²SCAN relaxation of the stack in our DFT code, 10 runs (216 atoms): 104 to 413 s each on 16 vCPUs (AMD EPYC, Intel Xeon)."]}